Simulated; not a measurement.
{"formula": "LiCuThS3", "space_group": "Cmcm", "property": "orbital make-up of the electronic states", "method": {"name": "r²SCAN, with Löwdin's projections of the states", "program": "our DFT code", "known_error": "In our tests on 61 crystals, our DFT code and VASP agreed within 0.05 eV on a centre and 1 point on a share nine times in ten, but another choice of orbitals often changes a share by 10 to 60% of itself, and typically moves a centre by 0.1 eV, or by 0.3 for an early metal's d and 0.7 for a metal's p."}, "notes": ["Our DFT code projects the states on free atoms' orbitals, made orthogonal by Löwdin's method, and our own script averages over energy, so counts and shares are approximate.", "A shell's centre is the mean energy of the middle 80% of its filled states, over all its element's atoms, and its marks are the means around their 10% and 90% points. Its count includes its share of the bonds, so a formally empty shell has one too.", "Energies are from the valence-band top, and states are counted down to −12 eV, or −17 for Th 6d and S 3p. A shell may have gaps between its marks, so its centre is a mean and needn't be a level. Weight in a distant band can pull a mark far out, and the centre too.", "The shares of the highest filled and the lowest empty state are means over any states that are degenerate with them. Those within 0.3 eV can differ, since a flatter band nearby can outweigh that state.", "In reality the 5f states of Th are much changed by spin–orbit coupling and by correlation, which are left out, so their figures are only a rough guide.", "The rest of the states lies in shells that aren't named, such as most elements' outer s, or in no orbital, as between the atoms. Most metals' empty p shells aren't projected on, so their neighbours' counts and shares take in part of that weight.", "The d shell of Th is wide enough to take in part of the neighbours' states, so its weight in the filled states can be too high.", "The f shell of Th is empty in the free atom, so its count is mixed in from other states, and its weight in the filled states depends much on the projection.", "r²SCAN puts the empty f levels of Th too low, so their share of the lowest empty states can be too high.", "These states are calculated without spin–orbit coupling, which would split Th 5f and Th 6d.", "The remaining notes are on the crystal's structure and ground state.", "r²SCAN puts Cu's and Ag's filled d levels too high, so such a compound's gap is typically 0.6 to 1.1 eV too narrow, and can close."], "values": {"filled_shells": {"Cu 3d": {"electrons_per_atom": 9.7, "centre_eV": -1.84, "lower_mark_eV": -3.4, "upper_mark_eV": -0.5}, "Th 6d": {"electrons_per_atom": 2.4, "centre_eV": null, "lower_mark_eV": null, "upper_mark_eV": -1.0}, "Th 5f": {"electrons_per_atom": 0.7, "centre_eV": -1.64, "lower_mark_eV": -4.3, "upper_mark_eV": -0.4}, "S 3p": {"electrons_per_atom": 4.7, "centre_eV": -2.65, "lower_mark_eV": -4.2, "upper_mark_eV": -0.7}}, "shares_within_0.3_eV_of_the_valence_band_top_percent": {"S 3p": 46, "Cu 3d": 43, "Th 5f": 6, "Th 6d": 2, "the rest": 2}, "shares_within_0.3_eV_of_the_conduction_band_bottom_percent": {"Th 6d": 67, "S 3p": 13, "Th 5f": 8, "Cu 3d": 2, "the rest": 10}, "shares_of_the_highest_filled_state_percent": {"S 3p": 50, "Cu 3d": 38, "Th 5f": 10, "the rest": 2}, "shares_of_the_lowest_empty_state_percent": {"Th 6d": 71, "S 3p": 14, "Cu 3d": 3, "the rest": 11}}, "structure": {"cell": {"a": 3.968, "b": 12.157, "c": 10.624}, "sites": [["Li", "4c", 0, 0.2475, 0.25], ["Cu", "4c", 0, 0.5227, 0.25], ["Th", "4a", 0, 0, 0], ["S", "4c", 0, 0.9132, 0.25], ["S", "8f", 0, 0.3587, 0.5826]], "relaxed_in": "r²SCAN", "starting_structure": "a calculated one from the Open Quantum Materials Database"}, "ground_state": {"method": "r²SCAN", "program": "our DFT code", "energy_above_hull_meV_per_atom": 70, "magnetic_order": "none"}, "notes_on_the_results": {"notes": ["Part of Th 6d lies far down, among the s bands, which pull its lower mark down to −12.3 eV, and can pull its centre too, which comes out at −4.05 eV, so neither is given as a value."]}, "run_times": {"this_property": ["Our DFT code, r²SCAN single point with density of states (12 atoms, 147 k-points, 1,350-point k-mesh for the density of states): 18 s on 16 vCPUs (AMD EPYC)."]}}